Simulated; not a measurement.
{"property": "capture of carriers at a defect's level", "host": "β-Ga₂O₃", "formula": "Ga2O3", "space_group": "C2/m", "defect": "C on a site of O next to Zn on a site of Ga", "symbol": "C_O–Zn_Ga", "level": "(+2/+1)", "lies_on": "site 1 of Ga's 2 kinds (4 O at a mean 1.84 Å in the crystal) and site 3 of O's 3 kinds (3 Ga at a mean 1.87 Å in the crystal)", "method": "Every value is calculated by DFT, and not measured, in our plane-wave PAW DFT code. Each is under its method's name: the screened hybrid HSE06; DD-r²SCAN, which is r²SCAN with a share of 1/ε∞ = 0.265 of unscreened exact exchange; the middle-range hybrid HISS; or plain r²SCAN, whose gap is too narrow. The cell has 170 sites, on r²SCAN's lattice, with one mean-value k-point and smooth cutoffs centred on 510 eV (HSE06 and HISS) and 540 eV (DD-r²SCAN and r²SCAN). Each charge's start came from a search of many sites, shapes and spins in r²SCAN and HSE06, on an earlier build. HSE06 relaxed those starts. To find two states that a downhill path joins, one charge's structure is then given the other charge and relaxed. Each method relaxed both states at those spins, and followed each along the line through the minima, with closed shells kept unpolarised. Lower electronic states were searched for at both minima's structures, and not at the other points. The points take a looser SCF tolerance than the default, which moved a test's energy by under 0.2 meV. Where the carrier leaves its orbital on the defect, the difference of the two curves is extended as a straight line. Levels have Kumagai and Oba's correction (Phys. Rev. B 89, 195205), and count from that method's own band edges. The ions beyond the cell are added, as a second vibration that a point charge displaces, to the relaxation energies, Huang–Rhys factors, light, barriers and cross-sections. Cross-sections follow Alkauskas, Yan and Van de Walle (Phys. Rev. B 90, 075202), on each method's anharmonic curves. All take HSE06's electron–phonon coupling with the bands within 26 meV of the edge, uncorrected for the cell's charge, and a point charge's Sommerfeld factor at HSE06's harmonic mean mass. That analysis is by our own code. There is no spin–orbit coupling, dispersion term, vibrational entropy or narrowing of the gap by vibrations.", "lab_check": {"result": "This kind missed most of the marks that were set before it was compared with measurements. Only its levels passed. The figures are HSE06's, mostly for Si, Ge and GaN, and no gate oxide or silicon nitride was checked.", "levels": "Passed in HSE06 and DD-r²SCAN, and missed in the other two. 55 of 57 were found, and missed by 0.13 eV on average (10% of the gap), and by up to 0.67. DD-r²SCAN's missed by 0.13, HISS's by 0.18 and r²SCAN's by 0.28. Differences within a host missed by 0.14 eV, which is 90% of their mean size, though those over 0.2 eV had the right sign in 93% of pairs. The only three in oxides (Ga₂O₃ and ZnO) were all about 0.4 eV too shallow (34 to 71% of their depth). HSE06's gaps of GaN and AlN are 8% too narrow, and the other hybrids' 5 to 16% too wide. Oxides' gaps may be further off.", "relaxation_energies": "Missed. 20 were too large by 0.17 eV on average (53% of the measured mean), as an offset and not a factor, and the other hybrids' were larger still. In GaN about 0.07 eV of that comes from how the measured ones are defined. Changes within a host were good to 28%, and those over 0.1 eV had the right sign in 96% of pairs. Ten phonon energies were 37% too low, largely as they leave out the ions beyond the cell.", "light": "Missed. All 16 energies were too low, by 0.45 eV on average (17%; DD-r²SCAN's missed by 12% and HISS's by 11%) and by up to 1.3 in ZnO, though changes over 0.2 eV within a host all had the right sign. Ten widths in GaN were within 11% on average, but their order was unreliable.", "cross_sections": "Missed badly. 30 of 44 got a value. The 16 that release under three times their relaxation energy were off by a median factor of 10, and by up to 10⁵. The other 14 were off by a median factor of about 6,000, and by up to 10¹⁰ or more, nearly all too low, as were all 7 at attractive centres.", "barriers": "Missed. The cross-sections' own had a value for only 11, which missed by 0.02 eV on average, or as much as their size. Of the 16 classical barriers on the curves, 8 were under 0.1 eV, and the rest were 0.12 to 2.3 eV. So a high barrier or a small cross-section here doesn't show that the real capture is slow."}, "known_error": "A random sample, of 69 levels of 25 defects, was repeated in HSE06 in a cell about twice as large, at one k-point. In gaps over 2 eV the levels moved by 0.3% of the gap on average, the relaxation energies by 1.5% of their mean and the barriers by 5% of theirs. In narrower gaps those were 1.3%, 7% and 27%, the last mostly in a few cases. Cross-sections typically moved under twofold, but at worst by over 10⁵ (in Ge). By the later, fuller set of those repeats, about one in nine distances between the minima, and one in seven Huang–Rhys factors, moved by 10% or more. Searching 26 crossings in all coordinates changed their barriers by about 20% of their mean, and lowered 5 by over 0.1 eV. In a small cell, VASP's HSE06 repeated 172 sums of the two relaxation energies to 0.3% of their mean in the wider gaps, and to 0.5% in the narrower. In one more it ended in another electronic state, and was 55% higher. A barrier that rests on an extended curve is rough. Searching 61 defects again, with three times the random moves, found a lower state at 7 of their 183 stable charges (4%).", "definitions": "Q is the mass-weighted distance along the straight line from the higher charge's minimum (x = 0) to the lower's (x = 1). A charge's relaxation energy is its energy at the other's structure above its own minimum. Its phonon energy is from the cell's curvature along Q about that minimum, and its Huang–Rhys factor counts the phonons in its relaxation. A barrier on the curves is the least classical energy at which the two states meet, with the carrier at its band's edge. Tunnelling or a crossing off the line can make a real activation energy far lower, and a repulsive centre's field adds to it. Marcus's is (released − λ)²/4λ, for the mean relaxation energy λ, where the two are within twofold. A capture is inverted if it releases more than the final charge's relaxation energy. Light's energies are vertical ones, between the level and that band's edge. They're given where they lie in the gap and both charges keep the carrier on the defect, and don't show that it glows. A width is at half height, for a Gaussian. It takes one vibration along the line for all those in the cell, and so is narrower than they would give wherever soft and stiff ones both take part. A cross-section is for direct capture by many phonons alone, into one final structure, and is the coefficient over √(3kT/m), with the density-of-states mass. It leaves out capture through excited or hydrogen-like states, other vibrations, Auger capture and light, so a real one can be far larger. The carrier is taken to be in its band, though many oxides trap holes by themselves. A host's atom between the sites, with an empty site beside it, has sometimes just swung aside by about 1 Å, with its bonds whole. A small v is a vacancy.", "notes_with_values_in_HSE06_unless_they_name_another_method": ["In this host HSE06 traps a hole with no defect, about 0.24 eV from its band's edge. So a defect binds one only by as much as its level is deeper than that.", "Some of these results are doubtful; see the notes after them."], "band_gap_eV": {"HSE06": 4.21, "DD-r²SCAN": 5.54, "HISS": 5.39, "r²SCAN": 3.02}, "level_above_valence_band_eV": {"HSE06": 2.18, "DD-r²SCAN": 2.92, "HISS": 2.76, "r²SCAN": 1.33}, "distance_between_the_minima_u½Å": {"HSE06": 6.44, "DD-r²SCAN": 6.63, "HISS": 6.57, "r²SCAN": 6.38}, "longest_move_of_an_atom_Å": {"HSE06": 0.68, "DD-r²SCAN": 0.7, "HISS": 0.69, "r²SCAN": 0.68}, "part_of_each_relaxation_energy_from_ions_beyond_the_cell_eV": 0.3, "states": [{"charge": 2, "net_spin_μB": 1, "structure_in_HSE06": "One C lies between the sites, with 2 O at 1.33 to 1.43 Å and 2 Ga at 2.12 to 2.13 Å. One Zn lies 0.33 Å from a 4-fold site of Ga, with 3 O at 1.83 to 1.89 Å. A 3-fold site of O is empty, 1.43 Å from the C and 2.16 Å from the Zn. Those two atoms are 3.31 Å apart. Of the host's other atoms, these have drawn together: Ga–Ga from 3.62 to 2.88 Å and O–Ga from 3.30 to 2.01 Å.", "relaxation_energy_eV": {"HSE06": 1.45, "DD-r²SCAN": 1.54, "HISS": 1.56, "r²SCAN": 1.31}, "phonon_energy_meV": {"HSE06": 29, "DD-r²SCAN": 30, "HISS": 30, "r²SCAN": 28}, "Huang_Rhys_factor": {"HSE06": 43.0, "DD-r²SCAN": 46.0, "HISS": 46.0, "r²SCAN": 40.0}}, {"charge": 1, "net_spin_μB": 0, "structure_in_HSE06": "One C lies between the sites, with 2 O at 1.47 to 1.50 Å and 2 Ga at 1.96 to 2.04 Å. One Zn lies 0.31 Å from a 4-fold site of Ga, with 3 O at 1.83 to 1.90 Å. A 3-fold site of O is empty, 1.30 Å from the C and 2.14 Å from the Zn. Those two atoms are 3.19 Å apart.", "relaxation_energy_eV": {"HSE06": 1.65, "DD-r²SCAN": 1.86, "HISS": 1.89, "r²SCAN": 1.56}, "phonon_energy_meV": {"HSE06": 24, "DD-r²SCAN": 26, "HISS": 26, "r²SCAN": 24}, "Huang_Rhys_factor": {"HSE06": 59.0, "DD-r²SCAN": 63.0, "HISS": 64.0, "r²SCAN": 57.0}}], "electron_capture": {"reaction": "C_O–Zn_Ga(+2) + e⁻ → C_O–Zn_Ga(+1)", "centre": "attractive", "energy_released_eV": {"HSE06": 2.03, "DD-r²SCAN": 2.62, "HISS": 2.63, "r²SCAN": 1.69}, "barrier_on_the_curves_eV": {"HSE06": 0.05, "r²SCAN": 0.01}, "Marcus's_barrier_eV": {"HSE06": 0.04, "DD-r²SCAN": 0.13, "HISS": 0.12, "r²SCAN": 0.01}, "emitted_light_eV": {"HSE06": 0.38, "DD-r²SCAN": 0.77, "HISS": 0.75, "r²SCAN": 0.13}, "its_width_at_0_K_eV": {"DD-r²SCAN": 0.45, "HISS": 0.46}, "absorbed_light_that_frees_the_carrier_eV": {"HSE06": 3.48, "DD-r²SCAN": 4.17, "HISS": 4.19, "r²SCAN": 3.0}, "doubts_on_the_cross_section": "An attractive centre often captures much faster through its hydrogen-like states.", "direct_multiphonon_cross_section_at_300_K_cm²": {"HSE06": 2.7e-16, "DD-r²SCAN": 7.9e-18, "HISS": 1e-17, "r²SCAN": 9e-16}, "its_range_among_the_hybrids_in_decades": 1.5, "in_HSE06": {"coupling_eV_per_u½Å": 0.0011, "coupling_taken_at": "C_O–Zn_Ga(+1)", "Sommerfeld_factor_at_300_K": 15.0, "coefficient_at_300_K_cm³_per_s": 6e-09, "cross_section_cm²": {"150 K": 4.3e-16, "450 K": 2.1e-16}, "its_activation_energy_near_300_K_eV": -0.02}}, "hole_capture": {"reaction": "C_O–Zn_Ga(+1) + h⁺ → C_O–Zn_Ga(+2)", "centre": "repulsive", "energy_released_eV": {"HSE06": 2.18, "DD-r²SCAN": 2.92, "HISS": 2.76, "r²SCAN": 1.33}, "barrier_on_the_curves_eV": {"r²SCAN": 0.0}, "Marcus's_barrier_eV": {"HSE06": 0.06, "DD-r²SCAN": 0.22, "HISS": 0.16, "r²SCAN": 0.0}, "emitted_light_eV": {"HSE06": 0.72, "DD-r²SCAN": 1.38, "HISS": 1.2}, "its_width_at_0_K_eV": {"HSE06": 0.43, "DD-r²SCAN": 0.44, "HISS": 0.45}, "absorbed_light_that_frees_the_carrier_eV": {"HSE06": 3.83, "DD-r²SCAN": 4.77, "HISS": 4.64, "r²SCAN": 2.89}, "doubts_on_the_cross_section": "With the coupling at C_O–Zn_Ga(+1) instead, HSE06 gives 4.1e-23 cm². A point charge overstates the repulsion of so heavy or weakly screened a carrier.", "direct_multiphonon_cross_section_at_300_K_cm²": {"HSE06": 3e-21, "DD-r²SCAN": "under 1e-24", "HISS": 5.1e-24, "r²SCAN": 3.6e-19}, "in_HSE06": {"coupling_eV_per_u½Å": 0.011, "coupling_taken_at": "C_O–Zn_Ga(+2)", "Sommerfeld_factor_at_300_K": 1.4e-05, "coefficient_at_300_K_cm³_per_s": 1.8e-14, "cross_section_cm²": {"150 K": 4.9e-23, "450 K": 3e-20}, "its_activation_energy_near_300_K_eV": 0.15}}, "agreement_between_methods": {"the_level_lies": {"in the gap's upper half": "HSE06, DD-r²SCAN and HISS", "in the gap's lower half": "r²SCAN"}, "the_lower_barrier_on_the_curves_is": {"the electron's": "HSE06, DD-r²SCAN and HISS", "neither, within 0.05 eV or both too high": "r²SCAN"}, "the_electron's_capture_is": {"inverted": "HSE06, DD-r²SCAN, HISS and r²SCAN"}, "the_hole's_capture_is": {"inverted": "HSE06, DD-r²SCAN, HISS and r²SCAN"}, "range_of_λ_among_the_hybrids_as_percent_of_its_mean": 10}, "atoms_in_HSE06": {"orbital_that_takes_the_carrier": "By Löwdin's projections at x = 0.5 and one k-point, which can make like atoms differ, it has 39% on C1 (mostly p), 18% on O1 (mostly p), 8% on Ga2 (mostly p) and 8% on Ga1 (mostly s), and 1% on the half of the atoms that is furthest from the defect.", "bonds_and_near_distances_that_change_most_Å_from_+2_to_+1": ["O7–Ga3 2.013 → 2.993", "Ga3–O1 2.419 → 1.889", "Ga2–C1 2.134 → 1.962", "O1–C1 1.329 → 1.498", "O7–Ga4 2.129 → 1.964", "Ga2–O6 2.131 → 2.230"], "columns": "atom | place at x = 0, in Å from the defect's middle | move to x = 1, in Å | moments at x = 0 and 1, in μB | Bader charges likewise", "nearest_atoms": ["C1 | 0.69 1.03 0.91 | 0.06 -0.08 -0.14 | 0.36 0.00 | 0.60 0.11", "Zn1 | -0.96 -1.39 -0.63 | 0.00 0.02 0.02 | 0.00 0.00 | 1.31 1.31", "O1 | 1.55 1.92 1.40 | 0.09 0.07 -0.01 | 0.24 0.00 | -1.23 -1.20", "O2 | 0.01 0.43 2.01 | 0.08 -0.01 -0.04 | 0.04 0.00 | -1.26 -1.23", "Ga1 | -0.66 1.91 -0.46 | 0.04 -0.01 0.05 | 0.08 0.00 | 1.81 1.77", "O3 | -1.17 -1.16 -2.43 | 0.00 0.00 0.01 | 0.00 0.00 | -1.31 -1.32", "O4 | -2.13 -1.10 0.80 | 0.00 0.01 0.02 | 0.00 0.00 | -1.32 -1.32", "O5 | 0.32 -2.74 -0.26 | -0.01 0.00 0.00 | 0.00 0.00 | -1.32 -1.32", "Ga2 | 2.39 0.23 -0.11 | -0.06 -0.04 -0.01 | 0.09 0.00 | 1.91 1.84", "Ga3 | -0.07 1.97 3.19 | 0.63 0.07 -0.26 | 0.01 0.00 | 1.97 1.97", "O6 | 2.12 -1.23 1.42 | 0.02 -0.13 0.05 | 0.04 0.00 | -1.33 -1.34", "O7 | -2.08 1.80 3.31 | -0.34 0.05 -0.01 | 0.00 0.00 | -1.34 -1.34", "Ga4 | -2.27 3.50 2.05 | -0.01 -0.07 0.08 | 0.00 0.00 | 2.04 2.05"]}, "curves_in_HSE06": {"columns": "x | Q in u½Å | the cell's energy in eV above its own minimum, of C_O–Zn_Ga(+2) | of C_O–Zn_Ga(+1). Brackets mark a point that the curve leaves out, as one charge's electrons are changing their state there or before it, and a dash one that wasn't obtained.", "points": ["-0.51 | -3.28 | 2.687 | (5.180)", "-0.42 | -2.68 | 1.465 | 3.816", "-0.31 | -1.96 | 0.625 | 2.746", "-0.24 | -1.56 | 0.349 | 2.321", "0.00 | 0.00 | 0.000 | 1.354", "0.17 | 1.07 | 0.077 | 0.997", "0.33 | 2.15 | 0.234 | 0.718", "0.50 | 3.22 | 0.415 | 0.468", "0.67 | 4.29 | 0.610 | 0.242", "0.83 | 5.36 | 0.843 | 0.070", "1.00 | 6.44 | 1.157 | 0.000", "1.24 | 8.01 | 1.884 | 0.212", "1.40 | 9.00 | 2.595 | 0.636", "1.56 | 10.07 | 3.657 | 1.438", "1.72 | 11.10 | (5.002) | 2.641"]}, "host_crystal": {"primitive_cell_Å": ["0.0000 3.0398 0.0000", "-1.3888 0.0000 5.6410", "6.1283 -1.5199 0.0022"], "supercell_matrix": [[-2, -2, -1], [-4, 1, 0], [1, -1, -2]], "nearest_image_Å": 12.6, "means_over_directions_in_r²SCAN": {"optical_permittivity": 3.78, "static_permittivity": 11.0, "mean_longitudinal_optical_phonon_meV": 80}, "masses_of_one_band_and_valley_in_HSE06": {"electron": {"density_of_states": 0.27, "harmonic_mean": 0.27}, "hole": {"density_of_states": 3.7, "harmonic_mean": 3.6}}}, "notes_on_the_results": {"notes_with_values_in_HSE06_unless_they_name_another_method": ["This C_O–Zn_Ga(+2) lies 0.67 eV above the lowest that was found at that charge, which lies on site 2 of Ga's 2 kinds (6 O at a mean 2.00 Å in the crystal) and site 2 of O's 3 kinds (4 Ga at a mean 2.01 Å in the crystal). The level between the two charges' lowest states, which needs a change of site, is at 2.85 eV from the valence band's edge.", "In C_O–Zn_Ga(+2), C has left its site.", "C_O–Zn_Ga(+2) is never the lowest charge (a negative U), by at least 0.48 eV: +3 and 0 are equal at 2.94 eV from the valence band's edge, though their lowest states and its own aren't all on one kind of site.", "In C_O–Zn_Ga(+1), C has left its site.", "C_O–Zn_Ga(+1) is never the lowest charge (a negative U), by at least 0.40 eV: +3 and 0 are equal at 2.94 eV from the valence band's edge.", "In HSE06, DD-r²SCAN, HISS and r²SCAN an atom moves by over 0.6 Å, so one straight vibration describes the change only roughly."]}, "run_times": ["HSE06 relaxation and search for lower electronic states in our DFT code, 4 runs (170 atoms): 22 to 32 s each on one H100.", "HSE06 in our DFT code: both charges' relaxations, the points of both curves, and the searches for lower electronic states (170 atoms): 221 s on one H100.", "HSE06 relaxation of the perfect supercell, and band edges in the primitive cell, in our DFT code (170 atoms): 19 s on one H200.", "HSE06 electron–phonon couplings with the band edges in our DFT code (170 atoms): 158 s on one H100.", "DD-r²SCAN in our DFT code: both charges' relaxations, the points of both curves, and the searches for lower electronic states (170 atoms): 348 s on one H100.", "DD-r²SCAN relaxation of the perfect supercell, and band edges in the primitive cell, in our DFT code (170 atoms): 17 s on one H200.", "HISS in our DFT code: both charges' relaxations, the points of both curves, and the searches for lower electronic states (170 atoms): 300 s on one H100.", "HISS relaxation of the perfect supercell, and band edges in the primitive cell, in our DFT code (170 atoms): 51 s on one H200.", "r²SCAN in our DFT code: both charges' relaxations, the points of both curves, and the searches for lower electronic states (170 atoms): 990 s on 32 vCPUs (Intel Xeon 6975P-C).", "r²SCAN relaxation of the perfect supercell, and band edges in the primitive cell, in our DFT code (170 atoms): 20 s on 32 vCPUs (AMD EPYC)."]}